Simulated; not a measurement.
{"formula": "La2Ni3ZnSb4", "space_group": "P-4m2", "property": "relaxed structure and formation energy", "method": {"name": "r²SCAN", "program": "dft", "known_error": "On compounds other than oxides and halides in our tests, it missed measured formation enthalpies by 0.06 eV per atom and volumes by 1.6% on average. Its competing phases and elements may have used any of our builds. Put on one zero, their energies agreed within 0.13 meV per atom in nine of ten, but about one magnetic run in fifty ended in another state."}, "notes": ["A learned potential took the relaxation's first steps, and DFT finished it. No distortion of lower symmetry was looked for, except any that an order of spins or orbitals brings, so the crystal may be unstable against one.", "The values with spin–orbit coupling rest on a further run, with no atom moved. All the others leave it out.", "The hull is built from a list of measured and predicted phases of these elements, in the same method. Most of those were relaxed by a learned potential and then loosely by DFT, which in a few left the potential's cell as it was.", "In our tests the cohesive energies of 22 transition metals missed by 0.4 eV per atom on average, and a compound carries its elements' errors in proportion.", "The states at the Fermi level are averaged over about 0.1 eV.", "A label such as Ni1 counts that element's sites, in the structure's order.", "Our list of phases has no other structure of this formula, so none was compared."], "values": {"formation_energy_eV_per_atom": -0.685, "energy_above_hull_meV_per_atom": 82, "cohesive_energy_eV_per_atom": 4.03, "band_gap_eV": 0.0, "states_at_fermi_level_per_eV_per_atom": 0.38, "unenhanced_sommerfeld_coefficient_mJ_per_K2_per_mol_of_atoms": 0.9, "density_g_per_cm3": 7.97, "volume_Å3_per_atom": 20.96, "magnetic_order": "none", "formation_energy_with_spin_orbit_eV_per_atom": -0.682, "band_gap_with_spin_orbit_eV": 0.0, "states_at_fermi_level_with_spin_orbit_per_eV_per_atom": 0.38, "dimensions_of_bonding": 3, "is_polar": false, "nearest_neighbours_Å": {"Ni–Sb": 2.51, "Zn–Sb": 2.66, "La–Ni": 3.38}, "neighbours": {"La": "7 Ni (2 at 3.38, 4 at 3.51 and 1 at 3.71 Å), 2 Zn at 3.38 Å and 8 Sb at 3.42 Å [1 more Sb at 3.85 Å]", "Ni1": "4 Sb at 2.66 Å, 4 Zn at 3.23 Å and 4 La at 3.38 Å", "Ni2": "5 Sb (1 at 2.51 and 4 at 2.56 Å) and 5 La (4 at 3.51 and 1 at 3.71 Å)", "Zn": "4 Sb at 2.66 Å, 4 Ni at 3.23 Å and 4 La at 3.38 Å", "Sb1 and Sb2": "4 Ni at 2.56 Å, 4 Sb at 3.23 Å and 4 La at 3.42 Å", "Sb3": "3 Ni (1 at 2.51 and 2 at 2.66 Å), 2 Zn at 2.66 Å and 4 La at 3.42 Å [1 more La at 3.85 Å]"}, "shortest_distances_of_other_pairs_Å": {"Ni–Ni": 3.97}, "lowest_mixture_of_other_formulas": [{"formula": "LaSb", "space_group": "Fm-3m", "share_of_atoms": 0.4, "formation_energy_eV_per_atom": -1.534, "structure_is_from": "the Materials Project"}, {"formula": "NiSb", "space_group": "P6_3/mmc", "share_of_atoms": 0.4, "formation_energy_eV_per_atom": -0.255, "structure_is_from": "the Materials Project"}, {"formula": "NiZn", "space_group": "P4/mmm", "share_of_atoms": 0.2, "formation_energy_eV_per_atom": -0.254, "structure_is_from": "the Materials Project"}], "energy_above_that_mixture_meV_per_atom": 82}, "structure": {"cell": {"a": 4.561, "c": 10.076}, "sites": [["La", "2g", 0, 0.5, 0.2472], ["Ni", "1a", 0, 0, 0], ["Ni", "2g", 0, 0.5, 0.6151], ["Zn", "1b", 0.5, 0.5, 0], ["Sb", "1c", 0.5, 0.5, 0.5], ["Sb", "1d", 0, 0, 0.5], ["Sb", "2g", 0, 0.5, 0.8646]], "relaxed_in": "r²SCAN", "before_relaxation": {"source": "a calculated one from the Alexandria database", "space_group": "P-4m2", "cell": {"a": 4.568, "c": 10.213}, "sites": [["La", "2g", 0, 0.5, 0.2474], ["Ni", "1a", 0, 0, 0], ["Ni", "2g", 0, 0.5, 0.617], ["Zn", "1b", 0.5, 0.5, 0], ["Sb", "1c", 0.5, 0.5, 0.5], ["Sb", "1d", 0, 0, 0.5], ["Sb", "2g", 0, 0.5, 0.8635]]}}, "notes_on_the_results": {"notes": ["The formation energy is relative to double hcp La, ferromagnetic fcc Ni, hcp Zn and rhombohedral Sb.", "No lower state came from starting with parallel or opposed spins. The first, coarse run had moments, which died in the relaxation."]}, "run_times": {"relaxation_and_ground_state": ["The learned potential PET-OMat, first guess at the structure, which DFT may not use (10 atoms): 12 s on 4 vCPUs (AMD EPYC).", "r²SCAN single point, 9 runs (10 atoms): from 20 s (192 k-points, light settings) to 83 s (192 k-points, spin-polarised, light settings) on 4 vCPUs (Intel Xeon), summing to 6.6 min.", "r²SCAN single point, 3 runs (20 atoms, spin-polarised, light settings): from 14 s (98 k-points) to 19 s (96 k-points) on 16 vCPUs (AMD EPYC), summing to 51 s.", "r²SCAN relaxation, 2 runs (10 atoms, 192 k-points, spin-polarised, 5 steps): 17 to 22 s each on 16 vCPUs (AMD EPYC).", "r²SCAN single point with band energies (10 atoms, 216 k-points, bands at 121 k-points): 13 s on 16 vCPUs (AMD EPYC).", "r²SCAN single point with density of states (10 atoms, 147 k-points, 1,176-point k-mesh for the density of states): 14 s on 16 vCPUs (AMD EPYC).", "r²SCAN+SOC single point with density of states (10 atoms, 147 k-points, 1,176-point k-mesh for the density of states): 29 s on 16 vCPUs (AMD EPYC).", "Together these used 66 vCPU-minutes."]}}